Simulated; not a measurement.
{"formula": "YbAgMo2O8", "space_group": "I-4", "property": "magnetic ordering temperature, exchange couplings and magnons", "method": {"name": "r²SCAN fit to collinear orders' energies, with a classical Monte Carlo", "program": "The DFT code and UppASD 6.0.2", "known_error": "Our tests had too few crystals with such spins to give its error."}, "notes": ["The couplings are from the energies of collinear orders, with the relaxed crystal held. 6 runs were made, in cells of up to 24 atoms. The k-meshes have 60 to 80 points.", "The Curie–Weiss temperature is much rougher than an ordering temperature, and can have the wrong sign where couplings compete.", "With the same couplings, quantum spins S would have mean-field and Curie–Weiss temperatures (S + 1)/S times as large as these classical ones.", "The remaining notes are on the crystal's structure and ground state.", "r²SCAN binds trivalent Yb too weakly, by about 0.6 eV for each Yb atom beyond its usual error, and divalent YbCl₂ by 0.4, in our tests against measurement. It also puts Yb's filled 4f levels too high, which narrows the gap of a compound of divalent Yb or closes it.", "Beside the open 4f shell of trivalent Ce, Eu or Yb, the gap in r²SCAN usually opens at the 4f levels, and was 4 to 8 times too narrow in our tests on five oxides.", "r²SCAN can choose the wrong magnetic order, or give one to a crystal that really has none."], "structure": {"cell": {"a": 5.183, "c": 11.241}, "sites": [["Ag", "2a", 0, 0, 0], ["Yb", "2c", 0, 0.5, 0.25], ["Mo", "2b", 0, 0, 0.5], ["Mo", "2d", 0, 0.5, 0.75], ["O", "8g", 0.1452, 0.2431, 0.4099], ["O", "8g", 0.1665, 0.7435, 0.8312]], "relaxed_in": "r²SCAN", "starting_structure": "a calculated one from the Alexandria database"}, "values": {"curie_temperature_K": null}, "ground_state": {"method": "r²SCAN", "program": "dft", "energy_above_hull_meV_per_atom": 0, "magnetic_order": "ferromagnetic"}, "notes_on_the_results": {"notes": ["Because of the f moments of Yb, none of the figures below is given as a value.", "They are fitted to E = −Σ J e·e over pairs of unit vectors, so a positive J favours parallel spins. There are 3 couplings, out to 7.3 Å, which take in those of longer bonds. They have as many terms as there are energies, so nothing tests the fit. The spins are Yb 1.0 μB, by the orders' net moments. Spin–orbit coupling is left out, and the functional describes the f moments of Yb badly, so what follows may be far from the truth.", "The chief couplings in meV, each with the first atom's number of such neighbours: Yb–Yb +0.33 (4 at 5.18 Å), +0.14 (8 at 6.71 Å), +0.06 (4 at 7.33 Å).", "All of one atom's couplings add up to: Yb +2.69 meV.", "In the model this order is stable against every small turn, so no spiral, canting or other order lies lower.", "In a classical Monte Carlo (UppASD) it orders at 8.3 K, against 10 K in mean field. The Curie–Weiss temperature is +10 K for these classical spins.", "Magnons, by UppASD's linear spin-wave theory without anisotropy: their band is 7.5 meV wide, and the stiffness D of ħω = Dq² is 33 meV Å². That is an exchange stiffness A of 0.09 pJ/m."]}, "run_times": {"this_property": ["r²SCAN single point, 6 runs (24 atoms, spin-polarised): from 20 s (64 k-points) to 80 s (80 k-points) on 16 vCPUs (Intel Xeon), summing to 4.3 min.", "UppASD, classical Heisenberg Monte Carlo temperature scan with the model's ground state and spin waves (1 spin and 8 couplings per cell, supercells of some thousands of spins): 15 s on 16 vCPUs (Intel Xeon).", "Together these used 72 vCPU-minutes."]}}